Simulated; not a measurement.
{"formula": "CeSn3", "space_group": "Pm-3m", "property": "relaxed structure and ground state", "method": {"name": "revPBE+D3", "program": "dft", "in_general": "The crystal is relaxed with density functional theory in a plane-wave PAW code, using revPBE+D3, with spin. That is revPBE, a GGA functional, with the D3(BJ) correction for dispersion forces. DFT starts from a learned potential's guess (PET-MAD or PET-OMat) where that lies near the starting structure, and from the starting structure too where the guess goes far. A few collinear magnetic orders are tried wherever a moment survives, and the relaxation keeps the starting symmetry unless such an order lowers it. All this is at 0 K, for perfectly ordered crystals, without zero-point energy, spin–orbit coupling or a Hubbard U."}, "notes": ["Ce's 4f electrons are in the valence. Functionals often place such levels poorly, and we haven't tested revPBE+D3 on them."], "structure": {"cell": {"a": 4.629}, "sites": [["Ce", "1a", 0, 0, 0], ["Sn", "3c", 0, 0.5, 0.5]], "relaxed_in": "revPBE+D3", "starting_structure": "a measured one from the Crystallography Open Database", "before_relaxation": {"space_group": "Pm-3m", "cell": {"a": 4.711}, "sites": [["Ce", "1a", 0, 0, 0], ["Sn", "3c", 0, 0.5, 0.5]]}}, "values": {"volume_Å3_per_atom": 24.79, "density_g_per_cm3": 8.31, "formation_energy_eV_per_atom": -0.597, "band_gap_eV": 0.0, "magnetic_order": "antiferromagnetic", "net_spin_moment_μB_per_formula_unit": 0.0, "largest_atomic_spin_moment_μB": 0.55}, "measured": ["Measured at an unlisted temperature: a = 4.711 Å (Wyckoff, The Structure of Crystals, supplement to the second edition, 1935; COD 5910151). Cells that old were often given in kX units, and so may be 0.2% too short. The relaxed volume is 5.1% smaller."], "notes_on_the_results": {"notes": ["Relaxed CeSn₃: space group Pm-3m, 4 atoms in the primitive cell, 24.79 Å³ per atom, 8.31 g/cm³", "Neighbours: Ce has 12 Sn at 3.27 Å [cuboctahedron]. Sn has 4 Ce at 3.27 Å and 8 Sn at 3.27 Å [cuboctahedron].", "Formation energy: −0.597 eV per atom, from fcc Ce (space group Fm-3m) and white Sn (space group I4_1/amd; revPBE+D3 puts this form 96 meV per atom lower than grey Sn).", "Magnetism: antiferromagnetic, with no net moment. Spins are opposed in all of the Ce–Ce pairs at 4.63 Å and in none at 6.55 Å. The spins form alternating (111) layers, 2.7 Å apart. The moments within atomic spheres, whose radii are about 0.4 of each atom's shortest bond and so grow with it, are Ce ±0.55 μB. A first search missed these moments, which only some starts reach. DFT often gives such a metal moments that the real one lacks, so these may not be real.", "This is the lowest state found from five collinear starts. On the structure relaxed from parallel spins, rougher runs with fewer k-points give the states these energies in meV per Ce, by the share of Ce–Ce pairs that are opposed: parallel, −8.2; this order (all at 4.63 Å), −4.8; 2/3 at 4.63 Å (0.4 μB on Ce), −2.6; no moments, 0. With the full k-points, and relaxed only where that promised a gain, this state lies 4.9 meV per Ce below parallel spins. Relaxing this order promised next to no gain, so its structure is the one to which the parallel start relaxed.", "Band gap (revPBE+D3): none, so it is a metal. The density of states at the Fermi level, averaged over about 0.1 eV, is 1.10 per eV per atom."]}, "run_times": {"this_calculation": ["revPBE+D3 single point, 9 runs: from 4 s (4 atoms, 500 k-points, light settings) to 95 s (8 atoms, 250 k-points, spin-polarised, light settings) on 4 vCPUs (Intel Xeon), summing to 5.2 min.", "revPBE+D3 relaxation, 4 runs (4 atoms): from 25 s (500 k-points, 5 steps) to 4.0 min (2,000 k-points, spin-polarised, 4 steps) on 4 vCPUs (Intel Xeon), summing to 8.5 min.", "revPBE+D3 single point with band energies (8 atoms, 10×10×10 k-mesh, bands at 45 k-points, spin-polarised): 2.0 min on 4 vCPUs (Intel Xeon).", "s-dftd3, D3 dispersion energies at several volumes (4 atoms): 1 s on 4 vCPUs (Intel Xeon).", "Together these used 63 vCPU-minutes."]}}